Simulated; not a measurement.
{"formula": "MgNi4Zn", "space_group": "F-43m", "property": "optical response and colour of a metal", "method": {"name": "r²SCAN", "program": "dft", "known_error": "In our tests on 21 metals, its reflectance near 633 nm missed the measured one by 4 percentage points in the median, but by 19 to 28 in copper, TiN and AuAl₂, and in an earlier test by 38 in VN."}, "notes": ["The spectrum is that of independent particles, without local fields or spin–orbit coupling. The free electrons' damping isn't calculated, but taken as 0.1 eV. The transitions between bands are smeared by 0.1 eV, and their lifetimes, which would smooth peaks and dips, are left out.", "A reflectance is a flat surface's at normal incidence, and the colour is that of its mirror reflection in daylight. They and ε are means over polarisations. The film is free-standing and has that mean ε, and the sunlight is AM1.5G. The sphere is far smaller than the wavelength, and a value for a range is a mean over photon energy.", "The lowest plasmon is taken as the first energy at which ε₁ rises through zero with an ε₂ under 2, or under 5 if that zero is sharp. The strongest peak of energy loss can lie far higher. Over 8 eV ε₁ often grazes zero, so the plasmon can be many eV wide, and another zero could have counted. Its energy hasn't been tested against measurement."], "structure": {"cell": {"a": 6.644}, "sites": [["Mg", "4a", 0, 0, 0], ["Ni", "16e", 0.6247, 0.6247, 0.6247], ["Zn", "4c", 0.25, 0.25, 0.25]], "relaxed_in": "r²SCAN", "starting_structure": "a calculated one from the Alexandria database"}, "values": {"unscreened_plasma_energy_of_free_electrons_eV": 4.87, "lowest_plasmon_eV": 11.75, "interband_onset_eV": null, "reflectance_percent": {"450 nm": 56, "550 nm": 64, "633 nm": 65, "650 nm": 65}, "permittivity_at_633_nm": {"ε1": -10, "ε2": 19}, "interband_ε2": {"0.5 eV": 96, "0.75 eV": 34, "1 eV": 34, "1.25 eV": 24, "1.5 eV": 21, "2 eV": 18, "3 eV": 8.3, "5 eV": 7.2}, "plasmonic_quality_−ε1/ε2_at_633_nm": 0.52, "colour_CIELAB": {"L*": 84, "a*": -2, "b*": 6, "C*": 6}, "sunlight_absorbed_by_an_opaque_piece_percent": 32, "daylight_through_a_10_nm_film_percent": 26, "absorption_of_a_small_sphere_in_water_um2_per_um3": {"400 to 700 nm": 21, "700 to 1350 nm": 4.7}, "mean_interband_ε2_from_800_to_2500_nm": 34}, "ground_state": {"method": "r²SCAN", "program": "dft", "energy_above_hull_meV_per_atom": 80, "magnetic_order": "none"}, "notes_on_the_results": {"notes": ["The mean ε₁ first rises through zero at 3.86 eV, but with an ε₂ of 9.1 that is too damped to count as a plasmon. The lowest zero that is sharp, or has little loss, is the plasmon at 11.75 eV.", "Up to 8 eV, the mean ε₂ of the transitions between bands has a local peak of 11 at 4.4 eV. It is already over 1 at 0.3 eV, the lowest energy that is looked at, so no onset is given. A clear window, in which it stays under 1 just above the plasmon, is looked for only where the plasmon lies under 5 eV.", "Between 0.5 and 5 eV, a small sphere of it in water absorbs with its most prominent peak at 3.20 eV, where its cross-section for each volume is 44 μm² per μm³ and ε is −2.3 + 7.5i. By 5 eV that cross-section has risen further, to 74. The sphere's plasmon needs ε₁ near −3.5 and a small ε₂."]}, "run_times": {"this_property": ["r²SCAN single point with independent-particle optics (6 atoms, 9×9×9 k-mesh, 93 bands, k·p interpolation between the k-points): 39 s on 4 vCPUs (AMD EPYC)."]}}